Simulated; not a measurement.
{"formula": "Ag2ZnIn2S5", "space_group": "Cm", "property": "surface energy and band edges", "of": {"face": "(3 1 2)", "terminations": ["S, with Ag2ZnIn2S4 at 0.20 Å beneath it as cut", "Ag2ZnIn2S4, with S at 0.20 Å beneath it as cut"]}, "method": {"name": "r²SCAN on a slab", "program": "dft"}, "notes": ["The slab's two sides differ, so its energy and stress are their means, and any pair of numbers is in the order of the terminations.", "The slab is bare and stoichiometric. A learned potential (PET-OMat) chose its cut.", "The remaining notes are on the crystal's structure and ground state.", "r²SCAN puts Cu's and Ag's filled d levels too high, so such a compound's gap is typically 0.6 to 1.1 eV too narrow, and can close."], "caution": "Some of these results are doubtful; see the notes after them.", "structure": {"cell": {"a": 20.972, "b": 3.984, "c": 5.849, "beta": 106.12}, "sites": [["Ag", "2a", 0, 0, 0], ["Ag", "2a", 0.2118, 0, 0.206], ["Zn", "2a", 0.4117, 0, 0.4127], ["In", "2a", 0.6032, 0, 0.6118], ["In", "2a", 0.8092, 0, 0.8003], ["S", "2a", 0.1066, 0, 0.8678], ["S", "2a", 0.3167, 0, 0.067], ["S", "2a", 0.5033, 0, 0.2746], ["S", "2a", 0.7061, 0, 0.4747], ["S", "2a", 0.903, 0, 0.6209]], "relaxed_in": "r²SCAN", "starting_structure": "a calculated one, made by putting other elements into a structure from the Materials Project or the Crystallography Open Database and relaxing it with the learned potential PET-OMat", "slab": {"atoms": 90, "thickness_A": 18.3, "surface_cell": {"a": 9.88, "b": 12.07, "gamma": 75.1}}}, "values": {"mean_surface_energy_J_per_m2": null, "ionisation_energy_eV": null, "electron_affinity_eV": null}, "ground_state": {"method": "r²SCAN", "program": "dft", "energy_above_hull_meV_per_atom": 21, "magnetic_order": "none"}, "notes_on_the_results": {"notes": ["As cut, the slab has an electric field inside, from a polar cut or from charge that passes between its sides, and it wasn't relaxed. Another termination of this face needn't have one. Such a field tilts a slab's levels, and makes its energy depend on its thickness. So its figures are unreliable, and none is given as a value.", "The cut breaks 3.5 Ag–S (2.52 to 2.56 Å), 3.5 In–S (2.45 to 2.51 Å) and 1.7 Zn–S (2.37 to 2.41 Å) bonds per nm², for the two new faces together."], "on_the_method": {"known_error": "None applies, since it gives no value."}}, "run_times": {"this_property": ["The learned potential PET-OMat, first guess at the structure, which DFT may not use (10 atoms): 14 s on 4 vCPUs (AMD EPYC).", "The learned potential PET-OMat, screening and relaxations of candidate slabs, 5 runs (at most 128 atoms): from 50 s (1 face) to 3.6 min (15 faces) on 16 vCPUs, summing to 7.5 min.", "r²SCAN relaxation in a fixed cell, 2 runs (8 k-points, cell with vacuum): 71 s (60 atoms, 5 steps) and 2.6 min (90 atoms, 7 steps) on 16 vCPUs (AMD EPYC).", "r²SCAN single point, 19 runs: from 9 s (10 atoms, 153 k-points) to 4.8 min (80 atoms, 42 k-points, cell with vacuum) on 16 vCPUs (AMD EPYC), summing to 23 min.", "r²SCAN single point, 3 runs (10 atoms): from 28 s (144 k-points) to 31 s (160 k-points) on 4 vCPUs (AMD EPYC), summing to 88 s.", "r²SCAN single point with band energies (90 atoms, 10 k-points, bands at 14 k-points, cell with vacuum): 3.1 min on 16 vCPUs (AMD EPYC).", "r²SCAN single point with band energies (10 atoms, 100 k-points, bands at 1 k-point): 16 s on 4 vCPUs (AMD EPYC).", "HSE06 single point, 2 runs: 25 s (10 atoms, 100 k-points) and 3.0 min (60 atoms, 3 k-points, cell with vacuum) on 16 vCPUs (AMD EPYC).", "Together these used 11 vCPU-hours.", "These runs were for 7 cuts of its faces together."]}}